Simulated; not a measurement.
{"formula": "ScWO4", "space_group": "Cmmm", "property": "electronic permittivity and Born charges", "method": {"name": "HSE06 perturbation theory, with the ions held, on the structure from r²SCAN+U (U = 3 eV on W), in its magnetic order", "program": "dft", "known_error": "In our tests of HSE06 on 15 magnetic insulators, beside four in which it gave no value or didn't finish, the electronic permittivity was typically 6% from the measured one, and no crystal's mean error was much over 10%, except in two compounds of Eu, whose values were 20 and 51% too high, but no tested crystal had a moment on a 4d or 5d metal."}, "notes": ["The indices and the reflectance, at normal incidence, hold well below the gap and above the vibrations, and the polarisability is by Clausius and Mossotti's relation. A single permittivity is a mean over directions, and the single index and the reflectance follow from the mean electronic permittivity. The principal indices are listed lowest first, and the birefringence is their spread.", "Tensors have x along a and y in the plane of a and b, and a Born tensor is that of the atom at its site's listed position, with a row for each direction of the field. An element's sites are numbered in the structure's order.", "The structure's stability wasn't tested in HSE06.", "The values leave out spin–orbit coupling.", "The remaining notes are on the crystal's structure and ground state.", "The gap in r²SCAN+U may be too narrow, but a U on Mo or W can also open a gap in a crystal that is really a metal.", "The magnetic orders were compared without spin–orbit coupling, which is strong on W, and can change which is lowest.", "r²SCAN+U can choose the wrong magnetic order, or give one to a crystal that really has none.", "A U can give moments to a compound with one d electron that really has none, as it does the metal SrVO₃, and VO₂, whose ions really pair."], "caution": "Some of these results are doubtful; see the notes after them.", "structure": {"cell": {"a": 6.546, "b": 6.709, "c": 3.197}, "sites": [["Sc", "2a", 0, 0, 0], ["W", "2c", 0.5, 0, 0.5], ["O", "4h", 0.2096, 0, 0.5], ["O", "4i", 0, 0.3135, 0]], "relaxed_in": "r²SCAN+U (U = 3 eV on W)", "starting_structure": "a calculated one, made by putting other elements into a structure from the Materials Project or the Crystallography Open Database and relaxing it with the learned potential PET-OMat"}, "values": {"electronic_permittivity": 4.83, "refractive_index": 2.2, "principal_refractive_indices": [2.034, 2.272, 2.28], "birefringence": 0.246, "reflectance_below_the_gap": 0.14, "electronic_polarisability_Å3_per_formula_unit": 9.4, "electronic_permittivity_tensor": [[5.16, 0, 0], [0, 4.14, 0], [0, 0, 5.2]], "born_charges_e": [{"site": "Sc", "mean": 4.59, "tensor": [[4.92, 0, 0], [0, 4.77, 0], [0, 0, 4.07]]}, {"site": "W", "mean": 6.49, "tensor": [[7.81, 0, 0], [0, 3.66, 0], [0, 0, 8.0]]}, {"site": "O1", "mean": -2.88, "tensor": [[-5.06, 0, 0], [0, -1.17, 0], [0, 0, -2.42]]}, {"site": "O2", "mean": -2.66, "tensor": [[-1.31, 0, 0], [0, -3.04, 0], [0, 0, -3.62]]}]}, "ground_state": {"method": "r²SCAN+U", "program": "dft", "energy_above_hull_meV_per_atom": 0, "magnetic_order": "antiferromagnetic"}, "notes_on_the_results": {"notes": ["The field's k-mesh was a little too coarse. So HSE06's response is corrected by half of the change that PBEsol+U shows from that mesh to a converged one, since HSE06's electronic permittivity changed by about that share in our tests. Uncorrected, the mean electronic permittivity is 4.80.", "The remaining notes are on the crystal's structure and ground state.", "A U works against bonds between atoms of Mo or W, and favours moments in their place: in our tests with r²SCAN, it removed the pairs of MoO₂'s measured structure, and took the real La₂Mo₂O₇ from 9 to 67 meV per atom above the hull. Here such atoms have moments and lie near enough to bond, so those moments, the structure and any gap may be false, and the crystal may seem more stable than it is."]}, "run_times": {"this_property": ["HSE06 single point (24 atoms, 16 k-points, spin-polarised): 98 s on 16 vCPUs (AMD EPYC).", "HSE06 DFPT permittivity and Born charges with their ground state (24 atoms, 16 k-points, spin-polarised): 11 min on 32 vCPUs (AMD EPYC).", "PBEsol+U single point, 4 runs (24 atoms, spin-polarised): from 17 s (16 k-points, light settings) to 25 s (36 k-points) on 4 vCPUs, summing to 85 s.", "PBEsol+U single point (24 atoms, 128 k-points, spin-polarised): 8 s on 16 vCPUs (AMD EPYC).", "PBEsol+U search for the lowest filling of the orbitals, 2 runs (24 atoms, 18 k-points, spin-polarised, light settings): 16 to 52 s each on 4 vCPUs (Intel Xeon).", "PBEsol+U single point with band energies, 5 runs (24 atoms, 128 k-points, spin-polarised): from 8 s (bands at 10 k-points) to 14 s (bands at 66 k-points) on 16 vCPUs (AMD EPYC), summing to 52 s.", "PBEsol+U DFPT permittivity and Born charges with their ground state, 2 runs (24 atoms, spin-polarised): 45 s (16 k-points) and 3.3 min (56 k-points, 448-point k-mesh for the field's response in a reduced basis) on 16 vCPUs (AMD EPYC).", "Together these used 7.6 vCPU-hours."]}}